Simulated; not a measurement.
{"formula": "Ba3SrCa4", "space_group": "I4/mmm", "property": "orbital make-up of the electronic states", "method": {"name": "r²SCAN, with Löwdin's projections of the states", "program": "our DFT code", "known_error": "In our tests on 61 crystals, our DFT code and VASP agreed within 0.05 eV on a centre and 1 point on a share nine times in ten, but another choice of orbitals often changes a share by 10 to 60% of itself, and typically moves a centre by 0.1 eV, or by 0.3 for an early metal's d and 0.7 for a metal's p."}, "notes": ["Our DFT code projects the states on free atoms' orbitals, made orthogonal by Löwdin's method, and our own script averages over energy, so counts and shares are approximate.", "A shell's centre is the mean energy of the middle 80% of its filled states, over all its element's atoms, and its marks are the means around their 10% and 90% points. Its count includes its share of the bonds, so a formally empty shell has one too.", "Energies are from the Fermi level, and states are counted down to −17 eV. A shell may have gaps between its marks, so its centre is a mean and needn't be a level. Weight in a distant band can pull a mark far out, and the centre too.", "Densities of states are of both spins, and are converged to about 5%, except beside narrow peaks and in dips. Those at the Fermi level are averaged over about 0.1 eV, so beside a steep edge they take in its tail.", "The rest of the states lies in shells that aren't named, such as most elements' outer s, or in no orbital, as between the atoms. Most metals' empty p shells aren't projected on, so their neighbours' counts and shares take in part of that weight.", "The empty d shells of Ba, Sr and Ca are projected on for the shares, and not for the counts.", "The d shells of Ba, Sr and Ca are wide enough to take in part of the neighbours' states, so their weight at the Fermi level can be too high.", "These states are calculated without spin–orbit coupling, which would split Ba 5p."], "caution": "The crystal's structure or ground state is in some doubt; see the notes after the results.", "structure": {"cell": {"a": 6.03, "c": 23.396}, "sites": [["Ba", "2a", 0, 0, 0], ["Ba", "4e", 0, 0, 0.2514], ["Sr", "2b", 0, 0, 0.5], ["Ca", "8g", 0, 0.5, 0.1226]], "relaxed_in": "r²SCAN", "starting_structure": "a calculated one from the Alexandria database"}, "values": {"filled_shells": {"Ba 5p": {"electrons_per_atom": 6.0, "centre_eV": -14.54, "lower_mark_eV": -14.7, "upper_mark_eV": -14.4}}, "states_at_the_fermi_level_per_eV_per_atom": 1.36, "mean_states_per_eV_per_atom_in_ranges_from_the_fermi_level": {"−1.5 to 0 eV": 0.89, "−0.3 to 0 eV": 1.21, "0 to 0.3 eV": 1.55, "0 to 1.5 eV": 1.88}, "shares_at_the_fermi_level_percent": {"Ba 5d": 43, "Ca 3d": 23, "Sr 4d": 11, "the rest": 23}, "states_at_the_fermi_level_per_eV_per_atom_of_its_element": {"Ba 5d": 1.57, "Sr 4d": 1.18, "Ca 3d": 0.61}}, "ground_state": {"method": "r²SCAN", "program": "our DFT code", "energy_above_hull_meV_per_atom": 51, "magnetic_order": "ferrimagnetic", "kind_of_order_is_decided_in_this_method": false}, "notes_on_the_results": {"notes": ["Within 1.5 eV of the Fermi level the density of states, per eV and atom and averaged over about 0.1 eV, is highest (2.46) at +1.35 eV. Within 1.5 eV of the Fermi level it is lowest (0.65) at −1.25 eV.", "The remaining notes are on the crystal's structure and ground state.", "Started from a learned potential's guess instead, DFT relaxes the crystal into another form, with space group I4/mmm and 53.26 Å³ per atom, which is 9 meV per atom lower.", "Another structure of this formula, one from Alexandria in space group Pmn2_1, lies 51 meV per atom below the crystal.", "DFT often gives a metal weak moments that the real one lacks, so this one's may not be real."]}, "run_times": {"this_property": ["Our DFT code, r²SCAN single point with density of states, 8 runs (8 atoms, 11×11×11 k-mesh for the density of states, spin-polarised): from 88 s (6×6×6 k-mesh) to 4.0 min (9×9×9 k-mesh) on 16 vCPUs, summing to 19 min.", "Of these, the runs added for the analysis of the shells (methods run: r²SCAN) used 2.3 vCPU-hours.", "Of these, the runs added for the analysis of the Fermi level (methods run: r²SCAN) used 2.7 vCPU-hours.", "A calculation may also rest on runs that weren't added for it."]}}